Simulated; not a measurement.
{"formula": "C22H12Cl2N2O", "space_group": "P-1", "property": "spin–orbit splittings at the band edges", "method": {"name": "r²SCAN with spin–orbit coupling", "program": "dft", "known_error": "In our tests on 11 semiconductors with no atom heavier than tellurium, r²SCAN's split-off energies were typically 5% under the measured ones (in Carrier and Wei, arXiv:cond-mat/0403409), while its gaps are usually too narrow, and its spin splittings have had only one test against measurement (Sakano et al., arXiv:1205.3005)."}, "notes": ["The bands, and so the gap, were made self-consistent with spin–orbit coupling, with no atom moved.", "The crystal has an inversion, which with time reversal keeps every level twofold, so no band's spins are split.", "Coordinates of k are in the reciprocal axes of the conventional cell.", "The remaining notes are on the crystal's structure and ground state.", "In a crystal of molecules, the gap in r²SCAN+rVV10 was typically 35 to 45% narrower than by G₀W₀ in our tests."], "values": {"r²SCAN_gap_without_the_coupling_eV": 2.19, "r²SCAN_gap_with_the_coupling_eV": 2.19, "valence_top_at": "near k = (0.08, 0.42, −0.17)", "conduction_bottom_at": "zone-boundary point k = (0, 0.5, 0.5)", "valence_spin_splitting_meV": 0, "valence_spin_splitting_coefficient_α_eV_Å": 0, "conduction_spin_splitting_meV": 0, "conduction_spin_splitting_coefficient_α_eV_Å": 0}, "structure": {"cell": {"a": 7.634, "b": 8.903, "c": 13.386, "alpha": 78.43, "beta": 85.64, "gamma": 72.84}, "sites": [["C", "2i", 0.0079, 0.3747, 0.3515], ["C", "2i", 0.0208, 0.9835, 0.3162], ["C", "2i", 0.0609, 0.8388, 0.271], ["C", "2i", 0.0941, 0.1125, 0.2948], ["C", "2i", 0.1088, 0.5314, 0.589], ["C", "2i", 0.128, 0.9814, 0.6129], ["C", "2i", 0.1436, 0.8303, 0.5916], ["C", "2i", 0.248, 0.1376, 0.1219], ["C", "2i", 0.2449, 0.7591, 0.2328], ["C", "2i", 0.2444, 0.1414, 0.2262], ["C", "2i", 0.2463, 0.5855, 0.5285], ["C", "2i", 0.2386, 0.0788, 0.5695], ["C", "2i", 0.253, 0.6579, 0.1638], ["C", "2i", 0.265, 0.7331, 0.5307], ["C", "2i", 0.3989, 0.1515, 0.06], ["C", "2i", 0.3973, 0.1651, 0.2657], ["C", "2i", 0.4076, 0.7732, 0.2656], ["C", "2i", 0.4198, 0.5734, 0.1276], ["C", "2i", 0.42, 0.4098, 0.8387], ["C", "2i", 0.4236, 0.3108, 0.77], ["C", "2i", 0.4514, 0.8214, 0.7957], ["C", "2i", 0.4495, 0.8302, 0.8982], ["H", "2i", 0.0977, 0.413, 0.5904], ["H", "2i", 0.1131, 0.4109, 0.3024], ["H", "2i", 0.1261, 0.6479, 0.1384], ["H", "2i", 0.3378, 0.5076, 0.4821], ["H", "2i", 0.2979, 0.2979, 0.7458], ["H", "2i", 0.3735, 0.7765, 0.4894], ["H", "2i", 0.334, 0.8049, 0.7636], ["H", "2i", 0.3311, 0.8208, 0.9464], ["H", "2i", 0.3964, 0.1472, 0.98], ["H", "2i", 0.4052, 0.8488, 0.32], ["H", "2i", 0.3976, 0.1672, 0.3465], ["H", "2i", 0.4257, 0.4954, 0.0743], ["O", "2i", 0.0657, 0.2183, 0.7334], ["N", "2i", 0.0067, 0.775, 0.6489], ["N", "2i", 0.3315, 0.1575, 0.5311], ["Cl", "2i", 0.0642, 0.1122, 0.0652], ["Cl", "2i", 0.2106, 0.5141, 0.8857]], "relaxed_in": "r²SCAN+rVV10", "starting_structure": "a measured one from the Crystallography Open Database"}, "ground_state": {"method": "r²SCAN+rVV10", "program": "dft", "energy_above_hull_meV_per_atom": 320, "magnetic_order": "none"}, "notes_on_the_results": {"notes": ["Without the coupling, neither edge is a threefold level that lies clear of the other bands, so no split-off energy is given.", "The remaining notes are on the crystal's structure and ground state.", "Its volume ends 7% smaller than in the measured structure from which it began. The calculation leaves out thermal and zero-point expansion."]}, "run_times": {"this_property": ["r²SCAN single point, 2 runs (78 atoms): 17 s (12 k-points) and 23 s (60 k-points) on 16 vCPUs (Intel Xeon).", "r²SCAN single point with band energies, 2 runs (78 atoms, 12 k-points): 12 s (bands at 23 k-points) and 42 s (bands at 66 k-points) on 16 vCPUs.", "r²SCAN+SOC single point with band energies (78 atoms, 12 k-points, with a search for the band edges over many further k-points): 31 s on 16 vCPUs (Intel Xeon).", "Together these used 33 vCPU-minutes."]}}